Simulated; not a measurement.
{"formula": "CuV2F12", "space_group": "P-1", "property": "band gap and magnetic moments under pressure", "method": {"name": "r²SCAN+rVV10, from cells of slightly less and more volume with the shape and atoms relaxed, at 0 K", "program": "dft", "known_error": "In our tests of r²SCAN on nine mostly stiff crystals without moments, the gap's dE/d ln V was on average 1.0 eV from the measured one and its dE/dP 7 meV per GPa, though a soft crystal's error per GPa can be many times that, and those tests say nothing of a magnet's slopes."}, "notes": ["Its molecules, chains or layers are only weakly bound to one another, so the modulus, and any slope per GPa, is rough.", "The remaining notes are on the crystal's structure and ground state.", "Without a U, the gap in r²SCAN+rVV10 of a compound with moments on an open d shell can be several times too narrow.", "r²SCAN+rVV10 can choose the wrong magnetic order, or give one to a crystal that really has none."], "caution": "The crystal's structure or ground state is in some doubt; see the notes after the results.", "values": {"gap_slope_with_pressure_meV_per_GPa": -78.2, "gap_slope_with_log_volume_eV": 1.91, "least_direct_gap_slope_with_log_volume_eV": 1.83, "log_moment_slope_with_log_volume": -0.06, "hydrostatic_bulk_modulus_GPa": 24.4}, "structure": {"cell": {"a": 4.825, "b": 5.131, "c": 8.432, "alpha": 75.56, "beta": 87.9, "gamma": 62.92}, "sites": [["Cu", "1a", 0, 0, 0], ["V", "2i", 0.2285, 0.5108, 0.7321], ["F", "2i", 0.1705, 0.2662, 0.2781], ["F", "2i", 0.1937, 0.2551, 0.9312], ["F", "2i", 0.2068, 0.2691, 0.6307], ["F", "2i", 0.2576, 0.7393, 0.8708], ["F", "2i", 0.2849, 0.741, 0.5632], ["F", "2i", 0.3601, 0.7124, 0.2124]], "relaxed_in": "r²SCAN+rVV10", "starting_structure": "a guess, made by putting other elements into another crystal's structure, and relaxing or resizing it with learned potentials"}, "ground_state": {"method": "r²SCAN+rVV10", "program": "dft", "energy_above_hull_meV_per_atom": 0, "band_gap_eV": 1.1, "magnetic_order": "ferromagnetic", "kind_of_order_is_decided_in_this_method": false}, "notes_on_the_results": {"notes": ["With 2% less and more volume (steps of 0.02 in ln V), and the shape and atoms relaxed, in the same magnetic order, the pressure changes by +0.53 and −0.44 GPa, which is a bulk modulus of 24.4 GPa. Each 1% of volume changes a by 0.43%, b by 0.19% and c by 0.39%, and the angles too.", "The r²SCAN+rVV10 gap changes by −38 meV when squeezed and by +38 meV when stretched, so dE/d ln V is 1.91 eV and dE/dP is −78.2 meV per GPa.", "The least direct gap changes by −36 meV when squeezed and by +37 meV when stretched, so its dE/d ln V is 1.83 eV and its dE/dP is −74.9 meV per GPa.", "The integral of the spin density's size, which is 0.07 μB per atom, changes by +0.13% when squeezed and by −0.10% when stretched, so d ln m/d ln V is −0.06. The net moment doesn't change.", "The remaining notes are on the crystal's structure and ground state.", "The magnetic order is undecided, since the lowest states are too close to rank with confidence."]}, "run_times": {"this_property": ["r²SCAN+rVV10 relaxation in a fixed cell, 9 runs (15 atoms, 224 k-points, spin-polarised): from 28 s (2 steps) to 80 s (7 steps) on 16 vCPUs, summing to 9.2 min.", "r²SCAN+rVV10 single point with band energies, 3 runs (15 atoms, 224 k-points, bands at 92 k-points, spin-polarised): 25 to 31 s each on 16 vCPUs (AMD EPYC), summing to 82 s.", "Together these used 2.8 vCPU-hours."]}}